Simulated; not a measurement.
{"property": "how strain changes a point defect's energies", "host": "fcc Rh", "formula": "Rh", "defect": "W on a site of Rh", "symbol": "W_Rh", "method": "Plane-wave PAW DFT, in a supercell of 108 sites with 6×6×6 k-points, Methfessel–Paxton smearing of 0.2 eV and the defect's own symmetry, at 0 K and without vibrations, dispersion or spin–orbit coupling. It started on that site and was rattled and relaxed, and no other site was searched. PBEsol relaxed the atoms to 0.005 eV/Å without strain, and to 0.01 at each strain of the series. r²SCAN and RPBE each moved the atoms again, without strain. Each method has its own lattice and elastic constants, and its cutoff's middle is 390 eV in PBEsol, 450 eV in r²SCAN and 390 eV in RPBE. Each relaxed cell was searched for lower electronic states of that symmetry. A strained one starts from the unstrained structure and magnetic order, so another form may come lower under strain. Dipoles come from the stress less the perfect supercell's, averaged over the defect's own symmetry.", "known_error": "On about 4×4×4 k-points the main method (PBEsol, or RPBE in Fe, Co and Ni) missed 63 measured volumes of solutes and vacancies in elemental metals by just over 25% of their mean size on average, with every clear sign right, which narrowly fails a mark that was set beforehand. It was worst in iron and for both vacancies that were checked, whose contractions came out about twice the measured ones. No compound was checked. The series' departures from straight lines depend on the k-mesh, and are unsure.", "definitions": "Strain and stress are positive in tension. The conventional cell's a lies along x and its b in the plane of x and y, and tensors are listed as xx, yy, zz, yz, xz and xy. The elastic dipole is minus the formation energy's slope in the strain, with the atoms' chemical potentials fixed. The relaxation volume is that energy's slope in the pressure, where 1 Å³ is 6.24 meV/GPa. It's the crystal's change of volume at a fixed number of sites. An atom's listed neighbours are only its nearest, and may leave out bonds that are over about a tenth longer. Under biaxial strain the crystal is a film on the named plane with a free face, and under uniaxial stress a bar along the named direction with free sides, both by linear elasticity.", "notes": [], "host_crystal": {"space_group": "Fm-3m", "a_b_c_Å": {"PBEsol": [3.78, 3.78, 3.78], "r²SCAN": [3.8, 3.8, 3.8], "RPBE": [3.853, 3.853, 3.853]}, "volume_per_atom_Å3": {"PBEsol": 13.5, "r²SCAN": 13.72, "RPBE": 14.3}, "bulk_modulus_GPa": {"PBEsol": 296, "r²SCAN": 282, "RPBE": 239}, "elastic_constants_in_PBEsol_GPa": {"C11": 473, "C12": 208, "C44": 214}}, "structure_in_PBEsol": {"point_group_within_0.04_Å": "m-3m", "in_words": "One W has 12 Rh at 2.66 Å, and lies on a site of Rh, which in the perfect crystal has 12 neighbours at a mean 2.67 Å.", "nearest_atoms_Å": ["W 0.00 0.00 0.00", "Rh 1.88 1.88 0.00", "Rh 1.88 0.00 1.88", "Rh 1.88 0.00 -1.88", "Rh -1.88 1.88 0.00", "Rh -1.88 -1.88 0.00", "Rh 0.00 -1.88 -1.88", "Rh -1.88 0.00 1.88", "Rh 0.00 1.88 1.88", "Rh 0.00 -1.88 1.88", "Rh 1.88 -1.88 0.00", "Rh -1.88 0.00 -1.88", "Rh 0.00 1.88 -1.88"]}, "Bader_charges_and_volumes_in_PBEsol": "W +1.11 e and 12.5 Å³", "elastic_dipole_eV": {"PBEsol": [3.6, 3.6, 3.6, 0.0, 0.0, 0.0], "r²SCAN": [3.3, 3.3, 3.3, 0.0, 0.0, 0.0], "RPBE": [2.6, 2.6, 2.6, 0.0, 0.0, 0.0]}, "relaxation_volume_Å3": {"PBEsol": 1.9, "r²SCAN": 1.9, "RPBE": 1.7}, "slopes_of_the_formation_energy": {"meV_per_%_of_biaxial_strain": {"(1 1 1)": {"PBEsol": -53, "r²SCAN": -49, "RPBE": -38}}, "meV_per_%_of_strain_under_uniaxial_stress": {"[1 0 0]": {"PBEsol": -14, "r²SCAN": -13, "RPBE": -10}}}, "agreement_of_the_methods": "Each of the defect's volumes and slopes has 3 methods. Of the 3 that aren't close to zero, they agree on every sign, and their range is a median 26% of the largest size.", "series_in_PBEsol": {"hydrostatic_pressure": {"volume_change_%": [-1.5, 0.0, 1.5], "pressure_GPa": [4.63, 0.0, -4.26], "defect": {"change_in_formation_energy_meV": [56, 0, -52], "mean_distance_from_W_to_its_12_nearest_Rh_Å": [2.648, 2.66, 2.671]}}, "biaxial_strain_on_(1 1 1)": {"strain_%": [-2.0, -1.0, 0.0, 1.0, 2.0], "stress_GPa": [-14.8, -6.96, 0.0, 6.14, 11.53], "volume_change_per_unit_strain": 1.47, "defect": {"change_in_formation_energy_meV": [119, 56, 0, -50, -94], "mean_distance_from_W_to_its_12_nearest_Rh_Å": [2.636, 2.648, 2.66, 2.671, 2.682]}}, "uniaxial_stress_along_[1 0 0]": {"strain_%": [-1.0, 0.0, 1.0], "stress_GPa": [-3.49, 0.0, 3.43], "volume_change_per_unit_strain": 0.39, "defect": {"change_in_formation_energy_meV": [14, 0, -14], "mean_distance_from_W_to_its_12_nearest_Rh_Å": [2.657, 2.66, 2.663]}}}, "run_times": ["PBEsol relaxation, in the DFT code (108 atoms): 26 s on 32 vCPUs (AMD EPYC).", "PBEsol relaxation and search for lower states of the perfect supercell, in the DFT code (108 atoms): 90 s on 32 vCPUs (AMD EPYC).", "PBEsol relaxation and search for lower states, in the DFT code (108 atoms): 260 s on 32 vCPUs (AMD EPYC).", "PBEsol relaxations and searches for lower states under strain of the perfect supercell, in the DFT code, 3 runs (108 atoms): 235 to 547 s each on 32 vCPUs (AMD EPYC).", "PBEsol relaxations and searches for lower states under strain, in the DFT code, 3 runs (108 atoms): 530 to 1,123 s each on 32 vCPUs (AMD EPYC).", "r²SCAN relaxation and search for lower states of the perfect supercell, in the DFT code (108 atoms): 166 s on 32 vCPUs (AMD EPYC).", "r²SCAN relaxation and search for lower states, in the DFT code (108 atoms): 462 s on 32 vCPUs (AMD EPYC).", "RPBE relaxation and search for lower states of the perfect supercell, in the DFT code (108 atoms): 82 s on 32 vCPUs (AMD EPYC).", "RPBE relaxation and search for lower states, in the DFT code (108 atoms): 361 s on 32 vCPUs (AMD EPYC)."]}